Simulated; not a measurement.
{"formula": "LaPuNI2Br", "space_group": "C2/m", "property": "magnetic ordering temperature, exchange couplings and magnons", "method": {"name": "r²SCAN+rVV10 fit to collinear orders' energies, with a classical Monte Carlo", "program": "The DFT code and UppASD 6.0.2", "known_error": "Our tests had too few crystals with such spins to give its error."}, "notes": ["The couplings are from the energies of collinear orders, with the relaxed crystal held. 14 runs were made, in cells of up to 24 atoms. The k-meshes have 30 to 60 points.", "The Curie–Weiss temperature is much rougher than an ordering temperature, and can have the wrong sign where couplings compete.", "With the same couplings, quantum spins S would have mean-field and Curie–Weiss temperatures (S + 1)/S times as large as these classical ones.", "The remaining notes are on the crystal's structure and ground state.", "A partly filled 5f shell has several states in r²SCAN, and a calculation can end in one that is up to 0.1 eV per atom above the lowest, with another gap and another ranking of the magnetic orders.", "r²SCAN puts the filled 5f levels of plutonium too high and the empty ones too low, so the real gap may be much wider than r²SCAN's, as it was by 1.5 to 2 eV in our tests of three dioxides.", "With spin–orbit coupling a gap in r²SCAN+rVV10 is usually too narrow, so it needn't be nearer the real one than the gap without.", "r²SCAN+rVV10 can choose the wrong magnetic order, or give one to a crystal that really has none."], "caution": "Some of these results are doubtful; see the notes after them.", "values": {"neel_temperature_K": null}, "structure": {"cell": {"a": 17.609, "b": 4.137, "c": 11.541, "beta": 119.25}, "sites": [["La", "4i", 0.1282, 0, 0.2766], ["Pu", "4i", 0.4196, 0, 0.043], ["N", "4i", 0.4337, 0, 0.8577], ["I", "4i", 0.0601, 0, 0.7336], ["I", "4i", 0.3432, 0, 0.4781], ["Br", "4i", 0.2154, 0, 0.1047]], "relaxed_in": "r²SCAN+rVV10", "starting_structure": "a calculated one from the Open Quantum Materials Database"}, "ground_state": {"method": "r²SCAN+rVV10", "program": "dft", "energy_above_hull_meV_per_atom": 13, "magnetic_order": "antiferromagnetic"}, "notes_on_the_results": {"notes": ["Because of the f moments of Pu, none of the figures below is given as a value.", "They are fitted to E = −Σ J e·e over pairs of unit vectors, so a positive J favours parallel spins. There are 5 couplings, out to 9.5 Å, which take in those of longer bonds. Of the couplings, 1 is too small to tell from none, and taken as none. The fit misses the energies by 0.03 meV per spin, where those energies span 11 meV per spin. The spins are Pu 5.0 μB, by the orders' net moments. Spin–orbit coupling is left out, and the functional describes the f moments of Pu badly, so what follows may be far from the truth.", "The chief couplings in meV, each with the first atom's number of such neighbours and how their spins lie: Pu–Pu −3.42 (1 at 3.43 Å, opposed), +1.64 (2 at 4.14 Å, parallel), −3.76 (2 at 5.37 Å, opposed), +0.20 (2 at 5.93 Å, parallel).", "All of one atom's couplings add up to: Pu +14.6 meV. In such a sum each counts as positive where it favours this order. In the model, parallel spins lie 11 meV per spin above this order, with the structure held.", "In the model this order is stable against every small turn, so no spiral, canting or other order lies lower.", "In a classical Monte Carlo (UppASD) it orders at 11 K, against 57 K in mean field. In one direction its order has next to no stiffness, since its layers or chains are hardly coupled or since couplings cancel, and a lone layer or chain of such spins never quite orders. So the Monte Carlo's figure is only an estimate: the temperature at which the order spreads across the finite sample that was simulated, or across one of its layers. Whether and where the real crystal orders would depend on its anisotropy and on quantum fluctuations, which are left out. The Curie–Weiss temperature is −28 K for these classical spins.", "Magnons, by UppASD's linear spin-wave theory without anisotropy: their band is 7.0 meV wide, and long waves travel at 2.7 km/s in the fastest direction. The long waves' speed in the slowest direction couldn't be settled.", "The remaining notes are on the crystal's structure and ground state.", "The ground state's moments on plutonium are the spins alone, without the orbital moments that spin–orbit coupling brings. The real moments on plutonium, and their order, may be quite different, or they may vanish.", "The ground state's band edges weren't searched for again with spin–orbit coupling, so its gap with that may be too wide."]}, "run_times": {"this_property": ["r²SCAN+rVV10 single point, 14 runs (spin-polarised): from 56 s (12 atoms, 60 k-points) to 7.6 min (24 atoms, 36 k-points) on 16 vCPUs, summing to 40 min.", "UppASD, classical Heisenberg Monte Carlo temperature scan with the model's ground state and spin waves (4 spins and 14 couplings per cell, supercells of some thousands of spins): 32 s on 16 vCPUs (AMD EPYC).", "Together these used 11 vCPU-hours."]}}